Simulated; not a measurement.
{"material": "amorphous Ti₀.₇Sc₀.₃O₁.₁₃N₀.₄₈ on GaN", "family": "amorphous insulators on GaN and silicon carbide", "design": {"channel": "GaN", "host": "Ti", "guest": "Sc", "share": 0.3, "nitrogen": 0.3}, "what": "one cell of amorphous Ti₀.₇Sc₀.₃O₁.₁₃N₀.₄₈", "formula": "Sc12Ti29N20O46", "method": "Quenched from the melt with the learned potential PET-MAD, which also gave the vibrations, and relaxed with its cell in r²SCAN (our DFT code). The gap with vibrations is from one snapshot, so its difference from the gap at rest is noisy. A gap is at Γ. It passes over one filled level for every 20 anions, and up to as many empty ones that are spread over fewer than ten atoms. The optical permittivity is from r²SCAN in VASP.", "check_against_measurements": {"summary": "Barriers for holes were compared with 18 photoemission values from three groups, mostly of simple oxides on GaN. A change of insulator within one group's values was 0.63 eV off, against 1.03 eV for predicting no change, but among the metal oxides alone it was hardly better than predicting no change. Barriers for electrons failed the same check (1.6 eV off, no better than no change), and oxynitrides, the interface's own dipole and the other properties are unchecked.", "properties": {"barrier for holes": {"bar": "missed, with an error in a change of 0.63 eV, where 0.5 was allowed and predicting no change gives 1.03", "least_change_taken_as_resolved": "0.65 eV"}}, "failed": {"barrier for electrons": "an error in a change of 1.63 eV, against a bar of 0.50 and 1.60 for predicting no change"}}, "known_limit": "Against 12 measured cases on GaN and SiC, ten of this method's conduction edges were within about 0.8 eV, as often high as low. MgO's was about 3 eV too low, and that of an oxide of Al and Ti 1.5 eV too high. So a change in the barrier for electrons between insulators was no better than predicting none.", "caveats": ["By our own rule, a cell is partly crystallised if its cations' strongest Bragg peak is over half a perfect crystal's. Glassy ones have 0.15 to 0.4 of it, and some lie between.", "The hybrid's gaps of these glasses can miss those of real films by about 2 eV either way. Silica's is 9.9 eV against a measured 8.9 (Afanas'ev and Stesmans, 2000), and MgO's barriers on GaN are 2.3 eV for holes and 0.1 for electrons, against a measured 1.2 and 2.8 (Supardan and colleagues, 2019)."], "quench_ps": 13.8, "partly_crystallised": false, "gap_ev": {"r2scan": 2.405, "hse06": 3.331, "dielectric_dependent_pbe0": 3.558, "dielectric_dependent_pbe0_with_vibrations": 3.471}, "cations": {"Sc": {"anions_around": 6.167, "median_bond_angstrom": 2.158}, "Ti": {"anions_around": 5.0, "median_bond_angstrom": 1.929}}, "largest_force_left_ev_angstrom": 0.02, "structure_from_learned_potential": {"lattice_angstrom": [[11.16, 0.0, 0.0], [0.0, 11.16, 0.0], [0.0, 0.0, 11.16]], "sites_fractional": [["Ti", 0.6988, 0.4423, 0.6497], ["Sc", 0.767, 0.7314, 0.2657], ["Ti", 0.5445, 0.8514, 0.7224], ["O", 0.3283, 0.3214, 0.9966], ["Sc", 0.7109, 0.1155, 0.3441], ["O", 0.2764, 0.6556, 0.2087], ["Sc", 0.1544, 0.3813, 0.9926], ["Ti", 0.2079, 0.6401, 0.057], ["O", 0.8032, 0.3895, 0.102], ["N", 0.258, 0.2365, 0.7367], ["O", 0.2865, 0.4534, 0.3293], ["Ti", 0.9057, 0.3676, 0.81], ["Ti", 0.0283, 0.6247, 0.7633], ["O", 0.0093, 0.4659, 0.6939], ["O", 0.8221, 0.4147, 0.5326], ["N", 0.4158, 0.7383, 0.7332], ["O", 0.1021, 0.7516, 0.0497], ["N", 0.2463, 0.9917, 0.8432], ["Sc", 0.9206, 0.9885, 0.2006], ["Ti", 0.2795, 0.5003, 0.5125], ["Sc", 0.4233, 0.3622, 0.7024], ["Ti", 0.4817, 0.3637, 0.9653], ["O", 0.2961, 0.1152, 0.453], ["O", 0.9063, 0.6824, 0.6857], ["Ti", 0.8608, 0.8892, 0.4441], ["N", 0.476, 0.4938, 0.8522], ["O", 0.9565, 0.9049, 0.5724], ["Sc", 0.8505, 0.0285, 0.8653], ["Ti", 0.9306, 0.7897, 0.0189], ["O", 0.9904, 0.4047, 0.9312], ["N", 0.123, 0.5461, 0.49], ["Ti", 0.7851, 0.6658, 0.8065], ["N", 0.6055, 0.2669, 0.0653], ["N", 0.606, 0.3041, 0.6561], ["O", 0.0953, 0.0661, 0.203], ["O", 0.2821, 0.8996, 0.5853], ["Ti", 0.1303, 0.028, 0.0434], ["O", 0.5114, 0.0261, 0.6857], ["Ti", 0.1661, 0.9159, 0.7176], ["Ti", 0.5635, 0.0893, 0.0736], ["O", 0.8135, 0.8464, 0.8835], ["O", 0.8652, 0.0676, 0.4352], ["O", 0.268, 0.9536, 0.1064], ["N", 0.7939, 0.8381, 0.1135], ["Ti", 0.1044, 0.1517, 0.7886], ["Ti", 0.3863, 0.3222, 0.3517], ["O", 0.5403, 0.9005, 0.1003], ["N", 0.5124, 0.8252, 0.5386], ["N", 0.7357, 0.5339, 0.2749], ["O", 0.7178, 0.2985, 0.3302], ["Ti", 0.2222, 0.2154, 0.5625], ["O", 0.564, 0.7241, 0.2759], ["O", 0.0841, 0.2921, 0.5085], ["O", 0.4723, 0.2499, 0.8414], ["N", 0.7792, 0.4899, 0.792], ["O", 0.6645, 0.6827, 0.9497], ["O", 0.424, 0.0811, 0.992], ["N", 0.9794, 0.9566, 0.0225], ["O", 0.5365, 0.8782, 0.8831], ["Ti", 0.8846, 0.4973, 0.2037], ["Ti", 0.6263, 0.4116, 0.1759], ["O", 0.1337, 0.0771, 0.6246], ["O", 0.3383, 0.216, 0.2411], ["Ti", 0.366, 0.7576, 0.5731], ["Ti", 0.0027, 0.4332, 0.5183], ["Ti", 0.2947, 0.6374, 0.7973], ["N", 0.6749, 0.7458, 0.6977], ["O", 0.8402, 0.2192, 0.9063], ["O", 0.9461, 0.8492, 0.3157], ["O", 0.0102, 0.0033, 0.7819], ["O", 0.3657, 0.6334, 0.4545], ["O", 0.7753, 0.0756, 0.6947], ["Sc", 0.3733, 0.9029, 0.9671], ["Ti", 0.7767, 0.234, 0.0543], ["Ti", 0.6445, 0.7048, 0.5385], ["Ti", 0.6286, 0.1379, 0.6445], ["O", 0.9395, 0.6563, 0.903], ["N", 0.5246, 0.4178, 0.3166], ["O", 0.3081, 0.5191, 0.6767], ["O", 0.5628, 0.0841, 0.2329], ["N", 0.3477, 0.3378, 0.5236], ["N", 0.1642, 0.7351, 0.7449], ["O", 0.4064, 0.9398, 0.3402], ["O", 0.5899, 0.1118, 0.4867], ["N", 0.1477, 0.1804, 0.9542], ["Ti", 0.6793, 0.8546, 0.9959], ["Sc", 0.4349, 0.5934, 0.2799], ["Sc", 0.2756, 0.0546, 0.27], ["Ti", 0.5543, 0.8948, 0.272], ["N", 0.5173, 0.5073, 0.0879], ["O", 0.9764, 0.2336, 0.7232], ["O", 0.3557, 0.7027, 0.969], ["O", 0.698, 0.0396, 0.9834], ["N", 0.707, 0.9191, 0.3317], ["O", 0.9152, 0.648, 0.1638], ["Sc", 0.4329, 0.0041, 0.51], ["Sc", 0.9429, 0.0785, 0.5994], ["N", 0.6152, 0.5391, 0.5385], ["O", 0.7837, 0.7319, 0.454], ["Sc", 0.1386, 0.554, 0.2989], ["Ti", 0.691, 0.4383, 0.4062], ["Ti", 0.3226, 0.1729, 0.8865], ["Ti", 0.5106, 0.6145, 0.9565], ["O", 0.1255, 0.4979, 0.1257], ["O", 0.1963, 0.5424, 0.9077], ["O", 0.8185, 0.1359, 0.1775], ["O", 0.9785, 0.458, 0.3333]]}, "structure_after_r2scan": {"lattice_angstrom": [[11.055, 0.107, 0.06], [0.107, 10.833, 0.038], [0.06, 0.038, 11.561]], "sites_fractional": [["Ti", 0.7001, 0.4431, 0.6486], ["Sc", 0.7734, 0.7181, 0.2701], ["Ti", 0.5441, 0.8607, 0.7266], ["O", 0.3339, 0.3282, 0.9865], ["Sc", 0.7166, 0.1182, 0.3414], ["O", 0.2868, 0.671, 0.1977], ["Sc", 0.1532, 0.3858, 0.9923], ["Ti", 0.2107, 0.6425, 0.0628], ["O", 0.7918, 0.3927, 0.1263], ["N", 0.2634, 0.2423, 0.7339], ["O", 0.2671, 0.4523, 0.3315], ["Ti", 0.9075, 0.3651, 0.8174], ["Ti", 0.0301, 0.6176, 0.7642], ["O", 0.0181, 0.4521, 0.7035], ["O", 0.8285, 0.4164, 0.5509], ["N", 0.4053, 0.7643, 0.7438], ["O", 0.0923, 0.7522, 0.0576], ["N", 0.2589, 0.9977, 0.8335], ["Sc", 0.9071, 0.9771, 0.1858], ["Ti", 0.2686, 0.5097, 0.4982], ["Sc", 0.4209, 0.3745, 0.6922], ["Ti", 0.4858, 0.3719, 0.9541], ["O", 0.3023, 0.1302, 0.4415], ["O", 0.9058, 0.6746, 0.6863], ["Ti", 0.8784, 0.8917, 0.4356], ["N", 0.4705, 0.5126, 0.8505], ["O", 0.9802, 0.9041, 0.5538], ["Sc", 0.8609, 0.0472, 0.8532], ["Ti", 0.9439, 0.8062, 0.9921], ["O", 0.9863, 0.4119, 0.9352], ["N", 0.1052, 0.5433, 0.4889], ["Ti", 0.7858, 0.662, 0.8064], ["N", 0.6015, 0.2758, 0.0634], ["N", 0.6013, 0.3051, 0.6375], ["O", 0.0872, 0.0669, 0.2013], ["O", 0.2866, 0.8838, 0.5707], ["Ti", 0.1287, 0.0438, 0.0499], ["O", 0.511, 0.0317, 0.6764], ["Ti", 0.1827, 0.9079, 0.7142], ["Ti", 0.5635, 0.0909, 0.0754], ["O", 0.813, 0.8635, 0.8781], ["O", 0.8575, 0.0691, 0.4475], ["O", 0.27, 0.96, 0.0997], ["N", 0.8175, 0.8103, 0.1002], ["Ti", 0.1179, 0.1382, 0.7919], ["Ti", 0.3564, 0.3075, 0.3491], ["O", 0.5507, 0.9039, 0.0967], ["N", 0.5203, 0.8196, 0.5423], ["N", 0.6977, 0.5292, 0.3003], ["O", 0.7412, 0.3076, 0.3579], ["Ti", 0.2246, 0.2161, 0.5685], ["O", 0.5657, 0.7297, 0.2675], ["O", 0.0691, 0.2646, 0.5341], ["O", 0.4806, 0.2625, 0.8317], ["N", 0.7741, 0.4854, 0.7927], ["O", 0.6702, 0.6846, 0.9474], ["O", 0.4316, 0.0868, 0.9826], ["N", 0.9799, 0.9789, 0.0083], ["O", 0.5476, 0.8813, 0.8845], ["Ti", 0.846, 0.4385, 0.2727], ["Ti", 0.6097, 0.4167, 0.1719], ["O", 0.1533, 0.0682, 0.6281], ["O", 0.3136, 0.2123, 0.2305], ["Ti", 0.3773, 0.7418, 0.5774], ["Ti", 0.9977, 0.4197, 0.5329], ["Ti", 0.3, 0.6417, 0.7999], ["N", 0.676, 0.7466, 0.7034], ["O", 0.8272, 0.2313, 0.9099], ["O", 0.96, 0.8525, 0.3077], ["O", 0.0218, 0.9859, 0.7719], ["O", 0.3609, 0.6413, 0.4404], ["O", 0.7791, 0.0765, 0.6887], ["Sc", 0.374, 0.909, 0.9583], ["Ti", 0.7734, 0.2374, 0.058], ["Ti", 0.6568, 0.7085, 0.5479], ["Ti", 0.6338, 0.1347, 0.6274], ["O", 0.9392, 0.6587, 0.8966], ["N", 0.5033, 0.3954, 0.309], ["O", 0.3207, 0.5536, 0.6557], ["O", 0.5631, 0.0942, 0.2301], ["N", 0.3385, 0.347, 0.5247], ["N", 0.1585, 0.7339, 0.7513], ["O", 0.4125, 0.9398, 0.336], ["O", 0.591, 0.1027, 0.4765], ["N", 0.1547, 0.1864, 0.9478], ["Ti", 0.6905, 0.8575, 0.9937], ["Sc", 0.4265, 0.6055, 0.2769], ["Sc", 0.2671, 0.0438, 0.2666], ["Ti", 0.5635, 0.9006, 0.2618], ["N", 0.5132, 0.5176, 0.0828], ["O", 0.9729, 0.2121, 0.7468], ["O", 0.3539, 0.7131, 0.9674], ["O", 0.7093, 0.0484, 0.9986], ["N", 0.7244, 0.9231, 0.3046], ["O", 0.9194, 0.5905, 0.2501], ["Sc", 0.4327, 0.9983, 0.4992], ["Sc", 0.9567, 0.0784, 0.5966], ["N", 0.605, 0.5439, 0.5459], ["O", 0.7873, 0.7411, 0.451], ["Sc", 0.0906, 0.5328, 0.2989], ["Ti", 0.6327, 0.4272, 0.4133], ["Ti", 0.3328, 0.182, 0.879], ["Ti", 0.5105, 0.6298, 0.9561], ["O", 0.141, 0.4969, 0.1273], ["O", 0.2014, 0.5461, 0.9096], ["O", 0.822, 0.146, 0.1832], ["O", 0.9849, 0.3945, 0.3552]]}, "run_times": ["r²SCAN and HSE06 on the channel's crystal in our DFT code (4 atoms): 11 s on 16 vCPUs (Intel Xeon).", "melt, quench and vibrations of the glass with PET-MAD, 6 runs (107 atoms): 2,523 to 2,847 s each on 4 vCPUs (AMD EPYC).", "r²SCAN relaxation of the glass in our DFT code, 6 runs (107 atoms): 175 to 436 s each on 16 vCPUs (AMD EPYC).", "levels of the glass in our DFT code, once with HSE06 and twice with dielectric-dependent PBE0, 6 runs (107 atoms): 275 to 639 s each on 16 vCPUs (AMD EPYC, Intel Xeon).", "melt and quench of the insulator on the channel with PET-MAD, 10 runs (288 atoms): 622 to 2,831 s each on 16 vCPUs (AMD EPYC, Intel Xeon).", "r²SCAN relaxation of the stack in our DFT code, 10 runs (378 atoms): 328 to 604 s each on 16 vCPUs (AMD EPYC)."]}